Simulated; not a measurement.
{"formula": "TaSe2", "space_group": "P6_3/mmc", "property": "effective masses", "method": {"name": "HSE06 without spin–orbit coupling or phonons, as the bare bands' conductivity masses, averaged over each edge's carriers at 300 K", "program": "dft"}, "notes": ["The magnetic cell is 4 times as large as the crystal's primitive cell. That folds the bands, so the next band can be the same one, brought from another wavevector.", "The masses are averaged over any magnetic domains, with the moments held in their order, which a real crystal may have lost at 300 K.", "Holes at 300 K, from the DFT code's levels in HSE06, without spin–orbit coupling, which isn't set up here for magnets. The sums are on a k-mesh of 2,176 points, which is filled where there are carriers. HSE06's levels were found at 276 distinct points, and give a gap of 0.49 eV.", "The remaining notes are on the crystal's structure and ground state.", "The ground state's band edges weren't searched for again with spin–orbit coupling, so its gap with that may be too wide. The ground state's two gaps alone don't show whether spin–orbit coupling has inverted the bands.", "The magnetic orders were compared without spin–orbit coupling, which is strong on Ta, and can change which is lowest.", "r²SCAN+rVV10 can choose the wrong magnetic order, or give one to a crystal that really has none."], "caution": "Some of these results are doubtful; see the notes after them.", "values": {"electron_mass_mₑ": 1.8, "electron_mass_in_the_lightest_direction_mₑ": 1.3, "electron_mass_in_the_heaviest_direction_mₑ": 6.5, "electron_density_of_states_mass_mₑ": 5.1, "effective_density_of_conduction_states_at_300_K_per_cm3": 2.9e+20, "hole_mass_mₑ": 1.5, "hole_mass_in_the_lightest_direction_mₑ": 1.2, "hole_mass_in_the_heaviest_direction_mₑ": 3.5, "hole_density_of_states_mass_mₑ": 4.7, "effective_density_of_valence_states_at_300_K_per_cm3": 2.6e+20}, "structure": {"cell": {"a": 3.453, "c": 12.928}, "sites": [["Ta", "2b", 0, 0, 0.25], ["Se", "4f", "1/3", "2/3", 0.1211]], "relaxed_in": "r²SCAN+rVV10", "starting_structure": "a measured one from the Crystallography Open Database"}, "ground_state": {"method": "r²SCAN+rVV10", "program": "dft", "energy_above_hull_meV_per_atom": 0, "magnetic_order": "antiferromagnetic"}, "notes_on_the_results": {"notes": ["Electrons at 300 K, from the DFT code's levels in HSE06, without spin–orbit coupling, which isn't set up here for magnets. The sums are on a k-mesh of 1,680 points, which is filled where there are carriers. HSE06's levels were found at 308 distinct points, and give a gap of 0.50 eV.", "Over all their valleys, the conductivity mass is 1.34 mₑ in the ab plane and 6.51 along c, with a harmonic mean of 1.82. The density-of-states mass is 5.14 mₑ, and so the complexity factor is 4.8, which is that mass over the conductivity mass's harmonic mean in all three directions, both unrounded, to the power 3/2. Somewhere among the calculated states within 0.1 eV of the edge and the valleys within 0.2 eV, the band meets the next of its spin.", "HSE06 can misplace one valley against another by 0.1 eV. The assured values, the least that are left with any one moved that far, though none beyond 0.2 eV is moved towards the edge, are 2.27 mₑ for the density-of-states mass and 2.3 for the complexity factor. With such a move either way, of the farther valleys too, or with none, the conductivity mass is estimated at 0.86 to 1.72 mₑ in whichever direction is then lightest, and 2.89 to 13.2 in the heaviest.", "The least direct gap is only 0.52 eV. Light masses often go nearly as that gap, and then share HSE06's error in it. Their mean at 300 K can be well above the mass at the edge itself.", "Over all their valleys, the conductivity mass is 1.19 mₑ in the ab plane and 3.48 along c, with a harmonic mean of 1.53. The density-of-states mass is 4.72 mₑ, and so the complexity factor is 5.4, which is that mass over the conductivity mass's harmonic mean in all three directions, both unrounded, to the power 3/2. Somewhere among the calculated states within 0.1 eV of the edge, the band meets the next of its spin.", "Spin–orbit coupling, which is left out, takes much of r²SCAN+rVV10's gap, so the real masses may be far from these, and even several times lighter.", "HSE06 can hold up moments and open a false gap in a compound of a 4d or 5d metal that is really a metal, as many ruthenates and molybdates are.", "The remaining notes are on the crystal's structure and ground state.", "Calculated moments can open a gap as narrow as this crystal's in one that is really a metal, as r²SCAN's do in TaSe₂, though a real gap may also be wider."], "on_the_method": {"known_error": "We have no test on magnets or on so narrow a gap, and in our tests on 15 crystals without moments and with gaps over 1 eV, HSE06's electron masses were typically 10% from the measured ones, while holes' are less sure."}}, "run_times": {"this_property": ["HSE06 single point with band energies, 86 runs (24 atoms, 12 k-points, spin-polarised): from 5.6 min (bands at 1 k-point) to 30 min (bands at 7 k-points) on 32 vCPUs, summing to 16 h.", "PBEsol+U single point (24 atoms, 6 k-points, spin-polarised): 26 s on 4 vCPUs (Intel Xeon).", "HSE06 single point (24 atoms, 12 k-points, spin-polarised): 8.8 min on 16 vCPUs (AMD EPYC).", "Together these used 524 vCPU-hours."]}}